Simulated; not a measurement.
{"material": "I4/mcm Cr₅B₃(001) on R-3m Bi(0001)", "family": "joints between two conductors", "design": {"substrate": "Bi", "film": "Cr5B3", "fit": 1}, "method": "One abrupt interface between two stoichiometric slabs in vacuum, at 0 K, with the film strained to the substrate. Indices are on the axes of each space group's standard setting. Each crystal was relaxed beforehand in r²SCAN+rVV10 in VASP. The learned potential PET-MAD ranked its faces and endings, and with D3 chose the arrangement, and but for magnetic metals and some other magnets set the film's thinning and inner displacements and each slab's far face, which DFT holds as they are. r²SCAN+rVV10 in our DFT code (PAW, 480 eV, dipole correction) relaxed up to 6 Å on each side of the interface, and the same atoms of each slab alone, for up to three pairs of endings. The values are those of the pair with the highest work of separation less the cost of its two cuts, which is the potential's less what the bare slabs gain in DFT.", "check_against_measurements": {"summary": "The works were compared with published values for 30 pairs. The 6 pairs of solid elements, whose values rest on estimated surface energies, were 0.27 J/m² off (root mean square), but the 24 of a metal on a carbide, nitride or boride, mostly measured as liquid drops and then raised by 28% (the median by which the solid metals' calculated surface energies exceed their liquids' measured surface tensions), were 1.3 J/m² too high on average, and their differences hardly beat predicting none (1.15 against 1.26 J/m²). The work functions of 41 faces, nearly all of elements, were 0.31 eV off, and 0.11 eV too low on average. Works between other compounds, and the distance, are unchecked. About a fifth of the library was added after this comparison: most of its magnets, ordered alloys and semimetals, every crystal of over 24 atoms, and those with Pr, Nd or a noble gas.", "properties": {"work of separation": {"bar": "missed, with an error in a change of 1.18 J/m², against a bar of 0.45 and 1.44 for predicting no change", "least_change_taken_as_resolved": "1.45 J/m²"}, "contact potential": {"bar": "missed, with an error in a change of 0.41 eV, against a bar of 0.30 and 0.82 for predicting no change", "least_change_taken_as_resolved": "0.45 eV"}}}, "warnings": ["Nothing tests whether the two crystals would react, or whether this interface could be grown. Other faces, endings or oxygen contents can give very different values."], "caution": "Some of these results are doubtful; see the notes after them.", "substrate": {"formula": "Bi", "space_group": "R-3m", "lattice_lengths_A": [4.524, 4.524, 12.052], "face": "(0001)", "cells_in_the_ending": 1, "outer_planes_before_relaxing": "Bi, Bi at 1.6 Å", "bare_work_function_eV": 4.06}, "film": {"formula": "Cr5B3", "space_group": "I4/mcm", "lattice_lengths_A": [5.404, 5.404, 9.836], "face": "(001)", "cells_in_the_ending": 1, "outer_planes_before_relaxing": "Cr₄, Cr₂B₄ at 1.4 Å, Cr₄ at 2.9 Å", "note": "The lattice lengths are the unstrained crystal's, and the bare levels the strained film's.", "bare_work_function_eV": 4.39}, "fit": "3 cells of Cr₅B₃(001) on 5 of Bi(0001), with [110] along [10-10], in 88.6 Å² and 174 atoms; the film is strained by +2.5% and −1.4% in the plane and −0.1% along its normal", "values": {"work_of_separation_J_per_m2": 2.45, "shortest_distance_across_A": 2.65, "contact_potential_eV": 0.33}, "standard_errors": {}, "definitions": {"work_of_separation_J_per_m2": "The energy to part the interface into two relaxed slabs, with the film still strained.", "shortest_distance_across_A": "The shortest distance between an atom of the substrate and one of the film.", "contact_potential_eV": "The film's work function less the substrate's, on the bare faces that join."}, "search": ["the learned potential PET-MAD, with D3's dispersion, relaxed 30 placings of 3 pairs of endings, and has a work of separation of 2.56 J/m² for this one", "Bi ends, before relaxing and in one cell of its face, in Bi, Bi at 1.6 Å", "Cr₅B₃ ends, before relaxing and in one cell of its face, in Cr₄, Cr₂B₄ at 1.4 Å, Cr₄ at 2.9 Å"], "other_endings": ["in the same DFT with Cr₅B₃ ending in B, Cr₄ at 1.0 Å, Cr₂B₄ at 2.5 Å, which ranks 0.73 J/m² behind: contact potential +0.87 eV and work of separation 1.74 J/m² (its joined cell's furthest atom, of Bi, moved 1.90 Å; less sure, for a rearranged joined cell)"], "bonding": "shortest distance across 2.65 Å (Cr–Bi, the film's atom first); contacts within 1.17 times their covalent radii and 0.7 Å of both atoms' shortest: Cr–Bi 32.7 per nm² at 2.65–3.32 Å", "structure": {"cell_A": [[0.0, 7.835, 0.0], [-11.309, -3.918, 0.0], [0.0, 0.0, 38.4]], "symbols": "Bi Bi Bi Bi Bi Bi Bi Bi Bi Bi Bi Bi Bi Bi Bi Bi Bi Bi Bi Bi Bi Bi Bi Bi Bi Bi Bi Bi Bi Bi B B Cr Cr Cr Cr Cr Cr B B B B Cr Cr Cr Cr B B Cr Cr Cr Cr Cr Cr B B B B Cr Cr Cr Cr B B Cr Cr Cr Cr Cr Cr B B B B Cr Cr Cr Cr B B Cr Cr Cr Cr Cr Cr B B B B Cr Cr Cr Cr B B Cr Cr Cr Cr Cr Cr B B B B Cr Cr Cr Cr B B Cr Cr Cr Cr Cr Cr B B B B Cr Cr Cr Cr B B Cr Cr Cr Cr Cr Cr B B B B Cr Cr Cr Cr B B Cr Cr Cr Cr Cr Cr B B B B Cr Cr Cr Cr B B Cr Cr Cr Cr Cr Cr B B B B Cr Cr Cr Cr", "substrate_atoms": 30, "positions_from_the_learned_potential_A": [[-9.05, 2.62, 6.54], [-6.79, 3.92, 8.15], [-6.79, 1.3, 10.69], [-9.07, 2.56, 12.29], [-4.62, 0.06, 14.34], [-6.84, 2.08, 16.55], [-4.53, 2.62, 6.54], [-2.27, 3.92, 8.15], [-2.26, 1.3, 10.69], [-4.52, 2.55, 12.3], [-10.18, -1.92, 16.6], [-2.82, 1.97, 16.54], [-6.79, -1.3, 6.54], [-4.53, 0.01, 8.15], [-4.53, 5.22, 10.69], [-6.79, -1.27, 12.33], [-0.8, 4.28, 16.03], [-2.8, 6.55, 16.63], [-0.01, 2.62, 6.54], [-9.05, 0.01, 8.15], [-9.05, -2.61, 10.69], [-11.21, -1.26, 12.32], [-4.79, 4.24, 16.0], [-6.81, -1.39, 16.63], [-2.27, 6.53, 6.54], [-0.01, 0.01, 8.15], [-0.0, 5.22, 10.69], [-2.39, 6.59, 12.35], [-8.93, 0.14, 14.47], [-10.14, 2.62, 16.56], [-10.33, -1.58, 31.86], [-10.33, 2.33, 31.85], [-8.44, -2.13, 31.24], [-10.86, -3.54, 31.26], [-0.9, 2.87, 31.24], [-9.8, 0.37, 31.26], [-10.33, 2.33, 29.7], [-10.33, -1.58, 29.7], [-0.9, 1.27, 29.85], [-8.44, -0.52, 29.85], [-0.03, 4.29, 29.85], [-9.32, 4.29, 29.85], [-0.9, 2.95, 28.37], [-9.74, 0.37, 28.35], [-8.44, -2.2, 28.36], [-10.92, -3.54, 28.35], [-10.33, 2.33, 27.34], [-10.33, -1.58, 27.34], [-0.9, 1.72, 26.31], [-10.92, 0.37, 26.33], [-8.44, -0.97, 26.31], [-9.73, 4.29, 26.33], [-10.33, -1.59, 24.88], [-10.33, 2.33, 24.88], [-8.44, -2.62, 24.88], [-0.9, 3.37, 24.88], [-0.01, 0.37, 24.88], [-9.33, 0.37, 24.88], [-8.44, -0.97, 23.45], [-9.74, 4.29, 23.44], [-0.9, 1.72, 23.45], [-10.92, 0.37, 23.44], [-10.33, -1.58, 22.44], [-10.34, 2.33, 22.44], [-8.44, -2.2, 21.43], [-10.93, -3.54, 21.44], [-0.91, 2.97, 21.39], [-9.75, 0.37, 21.41], [-10.33, 2.33, 20.0], [-10.33, -1.58, 20.0], [-0.9, 1.29, 19.99], [-8.45, -0.53, 19.97], [-0.01, 4.29, 19.9], [-9.33, 4.29, 19.99], [-0.88, 2.89, 18.55], [-9.7, 0.37, 18.52], [-8.44, -2.19, 18.66], [-10.93, -3.56, 18.64], [-6.56, 2.33, 31.86], [-6.56, -1.59, 31.85], [-4.67, 1.79, 31.24], [-7.09, 0.37, 31.26], [-8.44, 2.87, 31.24], [-6.03, 4.29, 31.26], [-6.56, -1.58, 29.7], [-6.56, 2.33, 29.7], [-8.44, 1.27, 29.85], [-4.67, 3.39, 29.85], [-7.57, 4.29, 29.85], [-5.55, 0.37, 29.85], [-8.44, 2.95, 28.37], [-5.97, 4.29, 28.35], [-4.67, 1.71, 28.36], [-7.15, 0.37, 28.35], [-6.56, -1.59, 27.34], [-6.56, 2.33, 27.34], [-8.44, 1.72, 26.31], [-7.15, 4.29, 26.33], [-4.67, 2.95, 26.31], [-5.96, 0.37, 26.33], [-6.56, 2.33, 24.88], [-6.56, -1.58, 24.88], [-4.67, 1.3, 24.88], [-8.44, 3.37, 24.88], [-7.55, 0.37, 24.88], [-5.56, 4.29, 24.88], [-4.67, 2.95, 23.45], [-5.97, 0.37, 23.44], [-8.44, 1.72, 23.45], [-7.15, 4.29, 23.44], [-6.55, 2.33, 22.44], [-6.55, -1.59, 22.44], [-4.67, 1.73, 21.41], [-7.16, 0.37, 21.44], [-8.45, 2.95, 21.43], [-5.95, 4.29, 21.41], [-6.56, -1.59, 20.02], [-6.56, 2.34, 20.03], [-8.45, 1.28, 19.97], [-4.68, 3.39, 19.9], [-7.57, 4.29, 20.0], [-5.55, 0.38, 19.99], [-8.43, 2.93, 18.64], [-6.05, 4.27, 18.52], [-4.71, 1.72, 18.59], [-7.11, 0.38, 18.64], [-2.79, 6.25, 31.86], [-2.79, 2.33, 31.85], [-0.9, 5.71, 31.24], [-3.32, 4.29, 31.26], [-4.67, -1.04, 31.24], [-2.26, 0.37, 31.26], [-2.79, 2.33, 29.7], [-2.79, 6.25, 29.7], [-4.67, 5.19, 29.85], [-0.9, 7.31, 29.85], [-3.8, 0.37, 29.85], [-1.78, 4.29, 29.85], [-4.67, -0.97, 28.37], [-2.2, 0.37, 28.35], [-0.9, 5.63, 28.36], [-3.38, 4.29, 28.35], [-2.79, 2.33, 27.34], [-2.79, 6.25, 27.34], [-4.67, 5.63, 26.31], [-3.38, 0.37, 26.33], [-0.9, 6.86, 26.31], [-2.19, 4.29, 26.33], [-2.79, 6.25, 24.88], [-2.79, 2.33, 24.88], [-0.9, 5.21, 24.88], [-4.67, -0.55, 24.88], [-3.78, 4.29, 24.88], [-1.8, 0.37, 24.88], [-0.9, 6.86, 23.45], [-2.2, 4.29, 23.44], [-4.67, 5.63, 23.45], [-3.38, 0.37, 23.44], [-2.79, 6.24, 22.43], [-2.79, 2.34, 22.43], [-0.91, 5.62, 21.39], [-3.38, 4.29, 21.38], [-4.67, -0.98, 21.4], [-2.2, 0.37, 21.43], [-2.79, 2.35, 19.97], [-2.79, 6.24, 19.95], [-4.68, 5.19, 19.89], [-0.91, 7.29, 19.99], [-3.79, 0.38, 19.96], [-1.77, 4.29, 19.89], [-4.71, -0.96, 18.61], [-2.18, 0.38, 18.63], [-0.85, 5.69, 18.55], [-3.36, 4.27, 18.48]], "relaxed_positions_A": [[-9.05, 2.62, 6.54], [-6.79, 3.92, 8.15], [-6.79, 1.3, 10.69], [-9.07, 2.6, 12.3], [-4.65, 0.02, 14.42], [-6.86, 2.07, 16.55], [-4.53, 2.62, 6.54], [-2.27, 3.92, 8.15], [-2.26, 1.3, 10.69], [-4.51, 2.57, 12.32], [-10.14, -1.91, 16.59], [-2.76, 1.91, 16.49], [-6.79, -1.3, 6.54], [-4.53, 0.01, 8.15], [-4.53, 5.22, 10.69], [-6.79, -1.3, 12.36], [-0.83, 4.27, 16.02], [-2.79, 6.55, 16.63], [-0.01, 2.62, 6.54], [-9.05, 0.01, 8.15], [-9.05, -2.61, 10.69], [-11.25, -1.29, 12.35], [-4.76, 4.17, 16.0], [-6.78, -1.38, 16.62], [-2.27, 6.53, 6.54], [-0.01, 0.01, 8.15], [-0.0, 5.22, 10.69], [-2.35, 6.56, 12.37], [-9.0, 0.22, 14.57], [-10.15, 2.64, 16.54], [-10.31, -1.57, 31.82], [-10.31, 2.34, 31.82], [-8.43, -2.12, 31.21], [-10.84, -3.53, 31.23], [-0.89, 2.88, 31.21], [-9.78, 0.39, 31.23], [-10.31, 2.34, 29.67], [-10.31, -1.57, 29.67], [-0.89, 1.28, 29.82], [-8.43, -0.51, 29.82], [-0.01, 4.3, 29.82], [-9.3, 4.3, 29.82], [-0.89, 2.96, 28.34], [-9.72, 0.38, 28.32], [-8.43, -2.19, 28.33], [-10.9, -3.53, 28.32], [-10.31, 2.34, 27.31], [-10.31, -1.57, 27.31], [-0.89, 1.73, 26.28], [-10.9, 0.38, 26.3], [-8.43, -0.96, 26.28], [-9.72, 4.3, 26.3], [-10.31, -1.57, 24.85], [-10.31, 2.34, 24.85], [-8.43, -2.61, 24.85], [-0.89, 3.38, 24.85], [0.0, 0.38, 24.85], [-9.32, 0.38, 24.85], [-8.43, -0.96, 23.42], [-9.72, 4.3, 23.41], [-0.89, 1.73, 23.42], [-10.91, 0.38, 23.41], [-10.32, -1.57, 22.4], [-10.32, 2.34, 22.39], [-8.43, -2.21, 21.41], [-10.91, -3.53, 21.4], [-0.89, 2.98, 21.37], [-9.72, 0.38, 21.38], [-10.31, 2.33, 19.95], [-10.31, -1.57, 19.95], [-0.89, 1.3, 19.94], [-8.43, -0.52, 19.92], [0.01, 4.3, 19.87], [-9.32, 4.3, 19.95], [-0.86, 2.9, 18.53], [-9.72, 0.38, 18.5], [-8.44, -2.14, 18.64], [-10.89, -3.54, 18.61], [-6.54, 2.34, 31.82], [-6.54, -1.57, 31.82], [-4.66, 1.8, 31.21], [-7.07, 0.38, 31.23], [-8.43, 2.88, 31.21], [-6.02, 4.3, 31.23], [-6.54, -1.57, 29.67], [-6.54, 2.34, 29.67], [-8.43, 1.28, 29.82], [-4.66, 3.41, 29.82], [-7.55, 4.3, 29.82], [-5.53, 0.38, 29.82], [-8.43, 2.96, 28.34], [-5.95, 4.3, 28.32], [-4.66, 1.72, 28.33], [-7.13, 0.39, 28.32], [-6.54, -1.58, 27.31], [-6.54, 2.34, 27.31], [-8.43, 1.73, 26.28], [-7.14, 4.3, 26.3], [-4.66, 2.96, 26.28], [-5.95, 0.38, 26.3], [-6.54, 2.34, 24.85], [-6.54, -1.57, 24.85], [-4.66, 1.31, 24.85], [-8.43, 3.38, 24.85], [-7.54, 0.38, 24.85], [-5.55, 4.3, 24.85], [-4.66, 2.96, 23.42], [-5.95, 0.38, 23.41], [-8.43, 1.73, 23.42], [-7.14, 4.3, 23.41], [-6.54, 2.34, 22.4], [-6.54, -1.58, 22.39], [-4.65, 1.73, 21.39], [-7.15, 0.39, 21.4], [-8.43, 2.97, 21.4], [-5.93, 4.3, 21.38], [-6.54, -1.58, 19.99], [-6.54, 2.35, 19.97], [-8.43, 1.29, 19.92], [-4.66, 3.41, 19.88], [-7.55, 4.3, 19.93], [-5.53, 0.4, 19.94], [-8.44, 2.91, 18.62], [-6.02, 4.3, 18.51], [-4.66, 1.78, 18.58], [-7.06, 0.39, 18.61], [-2.77, 6.26, 31.82], [-2.77, 2.34, 31.82], [-0.89, 5.72, 31.21], [-3.3, 4.3, 31.23], [-4.66, -1.03, 31.21], [-2.25, 0.39, 31.23], [-2.77, 2.34, 29.67], [-2.77, 6.26, 29.67], [-4.66, 5.2, 29.82], [-0.89, 7.32, 29.82], [-3.78, 0.38, 29.82], [-1.76, 4.3, 29.82], [-4.66, -0.96, 28.34], [-2.18, 0.38, 28.32], [-0.89, 5.64, 28.33], [-3.36, 4.3, 28.32], [-2.77, 2.34, 27.31], [-2.77, 6.26, 27.31], [-4.66, 5.64, 26.28], [-3.37, 0.38, 26.3], [-0.89, 6.88, 26.28], [-2.18, 4.3, 26.3], [-2.77, 6.26, 24.85], [-2.77, 2.34, 24.85], [-0.89, 5.22, 24.85], [-4.66, -0.54, 24.85], [-3.77, 4.3, 24.85], [-1.78, 0.38, 24.85], [-0.89, 6.87, 23.42], [-2.18, 4.3, 23.41], [-4.66, 5.65, 23.42], [-3.37, 0.38, 23.41], [-2.77, 6.25, 22.39], [-2.77, 2.35, 22.39], [-0.89, 5.62, 21.37], [-3.36, 4.3, 21.36], [-4.65, -0.95, 21.39], [-2.18, 0.38, 21.39], [-2.77, 2.36, 19.92], [-2.77, 6.25, 19.93], [-4.66, 5.2, 19.88], [-0.89, 7.3, 19.94], [-3.78, 0.39, 19.92], [-1.76, 4.3, 19.86], [-4.68, -0.99, 18.61], [-2.22, 0.39, 18.6], [-0.83, 5.7, 18.53], [-3.35, 4.31, 18.48]], "largest_force_eV_per_A": 0.039}, "notes_on_the_results": {"warnings": ["The joined cell has rearranged, moving an atom of Bi in Bi by 3.0 Å, and another search could end elsewhere."]}, "run_times": ["structure search with the learned potential PET-MAD and D3 (174 atoms): 330 s on 16 vCPUs (Intel Xeon).", "r²SCAN+rVV10 relaxation of a slab in our DFT code, 5 runs (30 to 174 atoms): 41 to 941 s each on 16 vCPUs (AMD EPYC, Intel Xeon).", "r²SCAN+rVV10 single point of a slab in our DFT code, 5 runs (30 to 174 atoms): 29 to 511 s each on 16 vCPUs (AMD EPYC)."]}